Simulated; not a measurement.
{"formula": "CeZn5", "space_group": "P6/mmm", "property": "optical response and colour of a metal", "method": {"name": "r²SCAN", "program": "dft", "known_error": "In our tests on 21 metals, its reflectance near 633 nm missed the measured one by 4 percentage points in the median, but by 19 to 28 in copper, TiN and AuAl₂, and in an earlier test by 38 in VN."}, "notes": ["The spectrum is that of independent particles, without local fields or spin–orbit coupling. The free electrons' damping isn't calculated, but taken as 0.1 eV. The transitions between bands are smeared by 0.1 eV, and their lifetimes, which would smooth peaks and dips, are left out.", "A reflectance is a flat surface's at normal incidence, and the colour is that of its mirror reflection in daylight. They and ε are means over polarisations. The film is free-standing and has that mean ε, and the sunlight is AM1.5G. The sphere is far smaller than the wavelength, and a value for a range is a mean over photon energy.", "The lowest plasmon is taken as the first energy at which ε₁ rises through zero with an ε₂ under 2, or under 5 if that zero is sharp. The strongest peak of energy loss can lie far higher. Over 8 eV ε₁ often grazes zero, so the plasmon can be many eV wide, and another zero could have counted. Its energy hasn't been tested against measurement.", "The remaining notes are on the crystal's structure and ground state.", "r²SCAN leaves the 4f electron of trivalent Ce at the Fermi level, which can make an insulator a metal. A partly filled 4f shell has several states in r²SCAN, and a calculation can end in one that is up to 0.1 eV per atom above the lowest.", "r²SCAN can give a metal moments that are too large, or that the real one lacks, and can choose the wrong order."], "caution": "Some of these results are doubtful; see the notes after them.", "values": {"unscreened_plasma_energy_of_free_electrons_eV": 3.81, "least_unscreened_plasma_energy_over_polarisations_eV": 3.36, "polarisation_of_plasmon_and_onset": "along c", "lowest_plasmon_eV": 11.65, "interband_onset_eV": null, "reflectance_percent": {"450 nm": 53, "550 nm": 58, "633 nm": 59, "650 nm": 60}, "permittivity_at_633_nm": {"ε1": -2.8, "ε2": 24}, "interband_ε2": {"0.5 eV": 72, "0.75 eV": 42, "1 eV": 33, "1.25 eV": 33, "1.5 eV": 32, "2 eV": 24, "3 eV": 16, "5 eV": 7.6}, "plasmonic_quality_−ε1/ε2_at_633_nm": 0.12, "colour_CIELAB": {"L*": 81, "a*": 0, "b*": 4, "C*": 4}, "sunlight_absorbed_by_an_opaque_piece_percent": 39, "daylight_through_a_10_nm_film_percent": 20, "width_of_hyperbolic_range_eV": 0.0, "absorption_of_a_small_sphere_in_water_um2_per_um3": {"400 to 700 nm": 14, "700 to 1350 nm": 4.4}, "mean_interband_ε2_from_800_to_2500_nm": 39}, "structure": {"cell": {"a": 5.363, "c": 4.201}, "sites": [["Ce", "1a", 0, 0, 0], ["Zn", "2c", "1/3", "2/3", 0], ["Zn", "3g", 0.5, 0, 0.5]], "relaxed_in": "r²SCAN", "starting_structure": "a measured one from the Crystallography Open Database"}, "ground_state": {"method": "r²SCAN", "program": "dft", "energy_above_hull_meV_per_atom": 0, "magnetic_order": "antiferromagnetic", "kind_of_order_is_decided_in_this_method": false}, "notes_on_the_results": {"notes": ["The DFT code found the electrons' ground state again for the spectrum, with its own PAW datasets, at the structure that an earlier build had relaxed. The spectrum's ε₁ includes, at each photon energy, the part from the empty bands above those that are summed, and from the atoms' cores where their datasets allow that.", "The free electrons' plasma energy is 3.81 eV (3.4 across c and 4.5 along c). The plasmon is given for light polarised along c, where the crystal conducts best. With the transitions between bands, the lowest plasmon lies at 11.65 eV, where that polarisation's ε₁ rises through zero and ε₂, with the free electrons' part, is 0.75.", "For light polarised along c, the ε₂ of the transitions between bands is already over 1 at 0.3 eV, the lowest energy that is looked at, so no onset is given. A clear window, in which it stays under 1 just above the plasmon, is looked for only where the plasmon lies under 5 eV.", "The absorption of a small sphere of it in water has no strong, clear peak between 0.5 and 5 eV, but rises to 64 μm² per μm³ by 5 eV. The sphere's plasmon needs ε₁ near −3.5 and a small ε₂.", "From 1.00 eV to 1.95 eV, ε₁ is negative for one polarisation and positive for another. But to count as hyperbolic it has to be larger in size than ε₂ in both, and no such range is 0.05 eV wide. Within that stretch it comes nearest at 1.72 eV, where ε is 1.7 + 29i across c and −9.9 + 24i along c.", "These are the figures of the magnetic order that is given, and can change much with that order. The plasma energy and colour can be far off if the moments are false. Correlation, which makes the electrons of a narrow f band heavier, is left out, so the real plasma energies are probably lower. Its magnetic order, with its orbitals, has less symmetry than the structure, and so adds to any difference between polarisations. Domains, or warmth, would average that part out. r²SCAN misplaces the f levels of Ce, so the transitions from or to them are unreliable.", "ε₁ only grazes zero at the plasmon of 11.65 eV, so a small change in ε₁ would remove that crossing. At energies just above the plasmon it stays under 0.01, and it turns negative again at 11.76 eV. Its widest positive stretch after that is from 12.48 eV to the spectrum's end, at 22.49 eV.", "The remaining notes are on the crystal's structure and ground state.", "Learned potentials relaxed some other structures of this formula and put them higher, and DFT didn't calculate them, so one may still be lower.", "The magnetic order is undecided, since the states that were compared may fill their orbitals differently."]}, "run_times": {"this_property": ["r²SCAN single point with independent-particle optics (12 atoms, 432 k-points, 87 empty bands, k·p interpolation between 216 of the k-points, spin-polarised): 1.9 min on 16 vCPUs (Intel Xeon)."]}}